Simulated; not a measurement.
{"formula": "CrSbS3", "space_group": "P2_1/m", "property": "refractive index and optical absorption", "method": {"name": "r²SCAN+rVV10 by independent particles, moved to HSE06's gap, without excitons, local fields, phonons or spin–orbit coupling", "program": "dft", "known_error": "We have no test on magnets, and in our tests on 54 other crystals with direct gaps over 1.2 eV, it missed the refractive index measured below the gap by 3% on average."}, "notes": ["In a magnet one shift for all transitions is crude, and those within an ion's own shell, which colour many such crystals, are missing. Local fields would lower the index and the absorption most for light polarised perpendicular to its layers. In our tests on four layered semiconductors, that index less the one within the layers was 0.2 to 0.6 too high, so a large birefringence may be half the real one, and a small one many times too small or of the wrong sign. If p, d or f levels of Sb form a band edge, spin–orbit coupling mixes them, which can brighten a weak or forbidden transition, though not one that parity forbids, and can shrink the spread between polarisations.", "HSE06 can open a false gap in a magnetic chalcogenide, pnictide or intermetallic compound of V, Cr, Fe, Co or Ni that is really a metal, or make a real gap far too wide: in one of our tests three times the measured one.", "The onsets share the error of HSE06's gap. In our tests on 44 magnetic insulators of 3d metals, HSE06 missed the measured gap, mostly an edge of absorption, by 0.7 eV on average, and was usually too wide.", "Coordinates of k are in the reciprocal axes of the conventional cell.", "The remaining notes are on the crystal's structure and ground state.", "Without a U, the gap in r²SCAN+rVV10 of a compound with moments on an open d shell can be several times too narrow.", "r²SCAN+rVV10 can choose the wrong magnetic order, or give one to a crystal that really has none."], "caution": "The crystal's structure or ground state is in some doubt; see the notes after the results.", "structure": {"cell": {"a": 6.513, "b": 3.62, "c": 9.01, "beta": 90.33}, "sites": [["Cr", "2e", 0.0708, 0.25, 0.1685], ["Sb", "2e", 0.4192, 0.25, 0.8013], ["S", "2e", 0.0751, 0.25, 0.6796], ["S", "2e", 0.3872, 0.25, 0.3366], ["S", "2e", 0.8008, 0.25, 0.9858]], "relaxed_in": "r²SCAN+rVV10", "starting_structure": "a calculated one from the Alexandria database"}, "values": {"refractive_index_at_long_wavelengths": 3.39, "electronic_permittivity": 11.5, "refractive_index_at_589_nm": 3.67, "refractive_index_at_589_nm_by_polarisation": {"at 32° from c": 3.59, "at 31° from a": 3.69, "along b": 3.72}, "birefringence_at_long_wavelengths": 0.524, "birefringence_at_589_nm": 0.131, "abbe_number": null, "onset_of_direct_absorption_at_1_per_μm_eV": 1.15, "onset_above_band_gap_eV": 0.26, "onset_of_direct_absorption_at_10_per_μm_eV": 1.36, "direct_absorption_at_589_nm_per_μm": 11, "efficiency_of_an_ideal_solar_cell_0.5_μm_thick_by_direct_absorption_percent": 23.4}, "ground_state": {"method": "r²SCAN+rVV10", "program": "dft", "energy_above_hull_meV_per_atom": 83, "magnetic_order": "ferromagnetic", "kind_of_order_is_decided_in_this_method": false}, "notes_on_the_results": {"notes": ["Every transition is moved up by 0.45 eV, which makes the least direct gap 1.14 eV, as in HSE06. The band gap in HSE06 is 0.89 eV, and without a phonon or the flip of a spin nothing is absorbed between the two.", "The transition across r²SCAN+rVV10's least direct gap, at a point near k = (0.23, 0, −0.16), is weak: its Kane energy 2|p|²/m is 0.58 eV, as a mean over polarisations. The first transition at that point whose mean Kane energy is 1 eV or more lies 1.50 eV higher.", "Some polarisation reaches 1 per μm at 1.14 eV, and at 1.31 eV all of them do, a spread of 0.18 eV. The first polarisation lies at 9° from a and the last at 5° from c, 76° apart.", "Up to 8 eV, the mean ε₂, smoothed by 0.1 eV, has peaks of 6.5 at 1.5 eV, 10 at 3.3 eV and 13 at 5.1 eV.", "Light of 589 nm lies above the direct gap, so the index there is the real part of a complex one, which we haven't tested and which can change fast with the wavelength. The mean index doesn't rise from 656 nm to 486, where it is 3.54 and 3.51, so it has no Abbe number.", "Sunlight (AM1.5G) offers 52.1 mA/cm² above the band gap of 0.89 eV, of which a film 500 nm thick on a mirror, with no reflection at its front, absorbs 42.2 by direct transitions. With only the radiative loss of a perfect absorber with that gap, a film's efficiency would be 23.4%.", "The remaining notes are on the crystal's structure and ground state.", "The crystal lies 83 meV per atom above another structure of this formula, one from the Materials Project in space group Pnma.", "The magnetic order is undecided, since the lowest states are too close to rank with confidence.", "The gap depends on the order: in r²SCAN+rVV10 and on the same k-points, another state, with opposed spins and no net moment, has a gap that is 0.20 eV wider."]}, "run_times": {"this_property": ["HSE06 single point with band energies, 2 runs (10 atoms, 36 k-points, bands at 11 k-points, spin-polarised): 34 to 41 s each on 16 vCPUs (AMD EPYC).", "PBEsol+U single point, 6 runs (10 atoms, 18 k-points, spin-polarised): 7 to 9 s each on 4 vCPUs (AMD EPYC), summing to 48 s.", "PBEsol+U search for the lowest filling of the orbitals (10 atoms, 18 k-points, spin-polarised, light settings): 7 s on 4 vCPUs (AMD EPYC).", "r²SCAN+rVV10 single point with independent-particle optics (10 atoms, 160 k-points, 40-point k-mesh for the optics, 101 bands, k·p interpolation between the k-points, spin-polarised): 28 s on 16 vCPUs (AMD EPYC).", "r²SCAN+rVV10 single point with independent-particle optics (10 atoms, 160 k-points, 1 k-point for the optics, 25 empty bands, spin-polarised): 28 s on 16 vCPUs (AMD EPYC).", "Together these used 39 vCPU-minutes."]}}